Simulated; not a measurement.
{"formula": "SnHPO4", "space_group": "P2_1/c", "property": "lattice thermal conductivity", "of": {"temperature_K": 300}, "method": {"name": "the phonons' Boltzmann equation with three-phonon, four-phonon and isotope scattering, and wave-like tunnelling between branches, on forces from r²SCAN+rVV10", "program": "The DFT code, phono3py 4.13 and FourPhonon 1.3, with our own scripts for the force constants", "known_error": "Our test against measurement left out runs that failed such a check."}, "notes": ["Wavevectors q are in the reciprocal axes of the conventional cell.", "The values leave out spin–orbit coupling.", "The remaining notes are on the crystal's structure and ground state.", "The gap in r²SCAN+rVV10 is typically 20 to 30% too narrow, by our tests."], "caution": "Some of these results are doubtful; see the notes after them.", "structure": {"cell": {"a": 4.595, "b": 13.431, "c": 5.753, "beta": 98.37}, "sites": [["Sn", "4e", 0.0609, 0.1552, 0.119], ["H", "4e", 0.4118, 0.0131, 0.7093], ["P", "4e", 0.4184, 0.6506, 0.9251], ["O", "4e", 0.186, 0.7183, 0.7864], ["O", "4e", 0.3127, 0.2135, 0.4658], ["O", "4e", 0.3039, 0.59, 0.1151], ["O", "4e", 0.4878, 0.0805, 0.7699]], "relaxed_in": "r²SCAN+rVV10", "starting_structure": "a measured one from the Crystallography Open Database"}, "values": {"conductivity_W_per_m_K": null}, "ground_state": {"method": "r²SCAN+rVV10", "program": "dft", "energy_above_hull_meV_per_atom": 0, "magnetic_order": "none"}, "notes_on_the_results": {"notes": ["The conductivity isn't settled, since much of the heat would pass by tunnelling between modes, which this method overestimates in a crystal of weakly bound layers, chains or molecules.", "The solution itself came to 1.22 W/(m K), as a mean over directions. That and the figures below may be far off, and count as no values. The force constants were fitted to the forces in 70 randomly displaced supercells, with Born charges found by perturbation theory with r²SCAN.", "By direction, the solution came to 1.29 W/(m K) along a, 0.93 along b and 1.42 along c, and its principal values are 0.93, 1.23 and 1.51. The lowest lies along b. The lowest isn't settled, since much of it is tunnelling between modes, which this method overestimates across weakly bound layers or chains.", "The heat capacity is 2.02 MJ/(m³ K). In displacements as large as classical thermal motion's, the cubic forces are 15% of the harmonic ones. The strongest bonds set that figure, which says little of a loosely held atom. Over all the modes, most of which carry little heat, the phonons' widths are on average 5.8% of their frequencies. Four-phonon collisions make 23% of the scattering of those that carry the heat.", "Half of the heat is carried by phonons below 46 cm⁻¹, and nine tenths below 382, in a spectrum that reaches 2970 and whose widest gap runs from 1297 to 2760. Half is carried by free paths of over 5.3 nm, in modes that hold 1.4% of the heat capacity. Half is carried by phonons that are faster than 2.0 km/s, and half by those that live longer than 2.5 ps. These medians follow whichever modes still carry the heat, so more scattering can raise them.", "By frequency, in steps of 100 cm⁻¹ from zero, the shares of the heat are 72, 9, 8, 2, 3 and 5%, with 1% above 600. By branch, counted from the lowest at each wavevector, the first 6 carry 19, 15, 6, 15, 7 and 3%, and the other 78 together 36%.", "These are the 8 modes with the largest shares of the heat on this mesh of 189 wavevectors, each with its number of equivalent wavevectors, its frequency, speed and lifetime, and their joint share: branch 4 at q = (0, 0, 1/7), ×2, 34 cm⁻¹, 4.2 km/s, 8.2 ps, 3.9%; branch 4 at q = (0, 1/3, 1/7), ×4, 37 cm⁻¹, 3.5 km/s, 4.9 ps, 2.9%; branch 1 at q = (0, 0, 1/7), ×2, 14 cm⁻¹, 2.0 km/s, 26 ps, 2.8%; branch 1 at q = (0, 1/3, 1/7), ×4, 27 cm⁻¹, 2.6 km/s, 8.3 ps, 2.7%; branch 2 at q = (0, 0, 1/7), ×2, 25 cm⁻¹, 3.0 km/s, 10 ps, 2.6%; branch 2 at q = (1/9, 0, −1/7), ×2, 24 cm⁻¹, 2.3 km/s, 15 ps, 2.1%; branch 4 at q = (1/9, 0, 0), ×2, 39 cm⁻¹, 4.1 km/s, 4.3 ps, 2.0%; branch 1 at q = (1/9, 1/3, −1/7), ×4, 27 cm⁻¹, 1.9 km/s, 12 ps, 2.0%. The modes nearest Γ also stand for the longer waves that the mesh misses, so their shares, and those of the lowest frequencies, depend on the mesh. The four-phonon rates are sampled at random, so the lifetime and share of a mode that is scattered mostly that way can be far off.", "It would be 26% higher without four-phonon scattering, the same with one isotope of each element, and 1% lower by relaxation times, which treat every collision as resisting the flow. Tunnelling between modes gives 32% of it, or 0.39 W/(m K), which is left out of the shares of the heat above. Our own correction for the longest sound waves, which phono3py's mesh samples poorly, gives 10% of the conductivity. In grains of 100 nm, whose walls scatter every phonon, it is 1.13 W/(m K), or 93% as much. That includes 0.39 W/(m K) of tunnelling, which was calculated again with the walls' scattering added to the modes' widths. Of the heat in those grains, tunnelling aside, half is carried below 53 cm⁻¹ and nine tenths below 397, and the lowest three branches carry 37%. Tunnelling isn't calculated again for the mean values without four-phonon scattering and with one isotope of each element, but is held at 0.39 W/(m K).", "By the fitted force constants, the lowest optical mode at Γ is 21 cm⁻¹, moving the atoms mostly along c, with 79% of its kinetic energy on Sn and 15% on O; and the lowest mode of the waves that double the cell, at q = (0, 1/2, 0), is 16 cm⁻¹, with 66% of its kinetic energy on Sn, 23% on O and 11% on P. Under 40 cm⁻¹ the fit can be off by tens of cm⁻¹, and can hide a weak instability. A mode can be low because its atoms are heavy, so these shares needn't show which atom is held most loosely.", "At 300 K its phonons are strongly damped. Heat then also shifts their frequencies, which is left out, and can change the value by a third or more. Hydrogen's zero-point motion is large, and its effect on the force constants is left out. In our test, r²SCAN gave LiH 1.5 times its measured conductivity, and NaH 3 times a pressed pellet's.", "In its harmonic spectrum, by frozen waves, a mode at Γ or on the zone's boundary is too soft, beside the calculation's noise, to be sure of its frequency or that it's real."]}, "run_times": {"this_property": ["Drawing of randomly displaced supercells: 2 s on 4 vCPUs (AMD EPYC).", "r²SCAN+rVV10 single point, 74 runs: from 7 s (84 atoms, 3 k-points) to 31 s (140 atoms, 6 k-points) on 16 vCPUs (AMD EPYC), summing to 16 min.", "r²SCAN DFPT permittivity and Born charges with their ground state (28 atoms, 30 k-points, further k-points of its own for the field's response): 31 s on 16 vCPUs (AMD EPYC).", "phono3py and FourPhonon, phonon Boltzmann transport with three-phonon scattering and randomly sampled four-phonon processes, after a fit of force constants to given forces (28 atoms, 189 three-phonon q-points): 10 min on 16 vCPUs (AMD EPYC).", "Together these used 7.3 vCPU-hours."]}}